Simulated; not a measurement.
{"formula": "CaTi4O9", "space_group": "P4/n", "property": "Bader charges", "method": {"name": "r²SCAN, with Bader's analysis of the density", "program": "our DFT code", "known_error": "In our tests on over 100 crystals, our DFT code's and VASP's mean charges of an element differed by 0.01 e in the median, and by about 0.3 e at most, in perchlorates, where our DFT code's match a calculation with all the electrons."}, "notes": ["Sites are numbered by element in the order of the structure's list, and are given only where an element's atoms differ by 0.05 e or more.", "A Bader charge is not an oxidation state: in a salt it's usually smaller, and in an alloy it also counts how the atoms share the space.", "Our own script averages the atoms' charges, and gives any maximum of the density on a bond between two like atoms of a non-metal or metalloid to those atoms.", "The remaining notes are on the crystal's structure and ground state.", "In a wide-gap oxide of Ti, V, Nb, Ta, Mo or W, the gap in r²SCAN is typically 0 to 15% below the measured edge of absorption, by our tests."], "caution": "The crystal's structure or ground state is in some doubt; see the notes after the results.", "values": {"mean_charges_e": {"Ca": 1.64, "Ti": 2.25, "O": -1.18}, "charges_of_unlike_sites_e": {"O1": -1.32, "O2": -1.05, "O3": -1.28}, "mean_basin_volumes_Å3": {"Ca": 11.4, "Ti": 7.8, "O": 14.2}}, "structure": {"origin_choice": 2, "cell": {"a": 8.44, "c": 4.784}, "sites": [["Ca", "2c", 0.25, 0.25, 0.3318], ["Ti", "8g", 0.0384, 0.657, 0.1445], ["O", "2a", 0.25, 0.75, 0], ["O", "8g", -0.0028, 0.3235, 0.515], ["O", "8g", 0.0434, 0.1452, 0.0067]], "relaxed_in": "r²SCAN", "starting_structure": "a calculated one from the Materials Project"}, "ground_state": {"method": "r²SCAN", "program": "our DFT code", "energy_above_hull_meV_per_atom": 114, "magnetic_order": "none"}, "notes_on_the_results": {"notes": ["The remaining notes are on the crystal's structure and ground state.", "Another structure of this formula, one built by analogy in space group Pmmn, lies 83 meV per atom below the crystal."]}, "run_times": {"this_property": ["Our DFT code, r²SCAN single point with Bader charges (28 atoms, 128 k-points): 16 s on 16 vCPUs (AMD EPYC)."]}}